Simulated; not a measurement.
{"formula": "Zn2TeSe", "space_group": "R3m", "property": "point defect", "of": {"defect": "F on Te's site"}, "method": {"name": "DD-RSH-CAM supercell at one k-point, with the atoms held where r²SCAN+rVV10 left them after a search in PBEsol, and corrected for its size", "program": "VASP 6.6.1, with our DFT code for the band gap and the permittivities, and pydefect 0.10.1 for the correction", "known_error": "Seventeen donors' levels were 0.19 eV from measured ones on average, but the six deeper than 0.1 eV were 0.4 off and the worst 1.7."}, "notes": ["Charges from +1 to −1 were calculated, in a supercell of 48 atoms whose images lie 11.0 Å apart. There, at one mean-value k-point, away from Γ, VASP relaxed eleven defect structures with PBEsol, and then, with r²SCAN+rVV10, the best at each charge that the defect held. A relaxation stops, often at its first step in the second functional, once it is predicted to gain under 4 meV more in the first or 8 meV in the second, and that gain is counted. One that runs out of steps may have up to 50 meV left. The size correction (after Kumagai and Oba) uses a static permittivity of 10.0 to 10.2 by axis.", "Only the nearest neighbours are listed, so longer bonds may be left out.", "The remaining notes are on the crystal's structure and ground state.", "Without spin–orbit coupling, a narrow gap in r²SCAN+rVV10 of a compound of Sb, Te, Hg or Tl can be too wide as well as too narrow.", "With spin–orbit coupling a gap in r²SCAN+rVV10 is usually too narrow, so it needn't be nearer the real one than the gap without."], "caution": "The crystal's structure or ground state is in some doubt; see the notes after the results.", "values": {"host_band_gap_eV": 2.0, "stable_charges": [1, -1], "transition_levels": [{"charges": "+1/-1", "above_valence_band_eV": 1.57, "below_conduction_band_eV": 0.43}]}, "structure": {"cell": {"a": 4.151, "c": 20.311}, "sites": [["Zn", "3a", 0, 0, 0], ["Zn", "3a", 0, 0, 0.4894], ["Te", "3a", 0, 0, 0.6189], ["Se", "3a", 0, 0, 0.1201]], "relaxed_in": "r²SCAN+rVV10", "starting_structure": "a calculated one from the Materials Project"}, "ground_state": {"method": "r²SCAN+rVV10", "program": "our DFT code", "energy_above_hull_meV_per_atom": 31, "magnetic_order": "none"}, "notes_on_the_results": {"notes": ["VASP then ran DD-RSH-CAM on three of the defect's structures and on the perfect cell, with the atoms held. Those are the states that were stable in r²SCAN or might become so, and the hybrid hasn't tested any other charge. The valence-band top is the perfect cell's highest level, moved by r²SCAN's step from its k-point to the true top, and the gap of 2.0 eV is DD-RSH-CAM's by our DFT code. These values leave out spin–orbit coupling, which narrows the ground state's gap by 0.26 eV. DD-RSH-CAM's share of exact exchange falls from 100% at short range to 14% at long range, which is the inverse of the crystal's electronic permittivity, and is half way between at 0.4 Å.", "As the Fermi level rises through the gap, the defect's charge goes from +1 to −1. (+1/−1) lies 1.57 eV above the valence-band top and 0.43 eV below the conduction-band bottom. It takes more than one electron at once (negative U), and there the charge 0 lies 0.41 eV higher by a hydrogen-like estimate.", "Counting from the valence-band top, the study from r²SCAN+rVV10's energies, in HSE06's gap of 1.5 eV, has (+1/−1) at 1.23 eV. That puts (+1/−1) 0.32 eV below HSE06's conduction-band bottom.", "At a charge of +1, it has 3 Zn at 2.11 to 2.37 Å, where Te had 4 Zn at 2.59 to 2.63 Å (of which 1 Zn is now 3.96 Å away), and lies 0.7 Å off the site. At a charge of −1, it has 2 Zn at 1.99 to 2.03 Å, where Te had 4 Zn at 2.59 to 2.63 Å (of which 2 Zn are now 2.86 to 2.95 Å away), and lies 1.2 Å off the site, and 2 Zn atoms have moved 0.8 to 0.9 Å towards the defect's site.", "The remaining notes are on the crystal's structure and ground state.", "Another structure of this formula, one from Alexandria in space group I-42d, lies 17 meV per atom below the crystal."]}, "run_times": {"this_property": ["Our DFT code, r²SCAN DFPT permittivity and Born charges with their ground state (4 atoms, 256 k-points, 864-point k-mesh for the density and further k-points of its own for the field's response): 63 s on 4 vCPUs (AMD EPYC).", "Our DFT code, RPA@r²SCAN dielectric matrix at one q-point with its ground state (4 atoms, 4 k-points, 907 empty bands, 150 eV screening cutoff): 15 s on 16 vCPUs (AMD EPYC).", "Our DFT code, DD-RSH-CAM single point (4 atoms, 196 k-points): 61 s on 16 vCPUs (Intel Xeon).", "Our DFT code, r²SCAN single point, 2 runs (4 atoms): 4 s (108 k-points) and 7 s (392 k-points) on 4 vCPUs.", "Our DFT code, r²SCAN single point with band energies, 3 runs (4 atoms): from 5 s (108 k-points, bands at 68 k-points) to 9 s (108 k-points, bands at 3 k-points) on 4 vCPUs, summing to 19 s.", "Our DFT code, HSE06 single point (4 atoms, 196 k-points): 26 s on 16 vCPUs (Intel Xeon).", "Our DFT code, r²SCAN DFPT Γ-point phonons, permittivity and Born charges with their ground state (4 atoms, 256 k-points, 864-point k-mesh for the density and further k-points of its own for the field's response): 2.5 min on 4 vCPUs (Intel Xeon Platinum 8488C).", "pydefect, finite-size charge corrections, 12 runs: 2 to 3 s each on 4 vCPUs, summing to 33 s.", "Its runs, timed or not, include those on the perfect crystal, and the semilocal search for the defect's structures."]}}